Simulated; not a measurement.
{"formula": "LiNbO3", "space_group": "Amm2", "property": "effective masses", "method": {"name": "r²SCAN without spin–orbit coupling or phonons, as the bare bands' conductivity masses, averaged over each edge's carriers at 300 K", "program": "The DFT code and BoltzTraP2 26.3.1", "known_error": "In our tests against HSE06 with spin–orbit coupling, r²SCAN's mean masses were 8% off for the electrons of 12 semiconductors and 13% off for the holes of nine, which were mostly too light."}, "notes": ["A carrier's mass is the harmonic mean over directions.", "The distance to the next band is the least at one k-point, among the states within 0.1 eV of the edge.", "Values are capped at 50 mₑ. A heavier mass is only rough, and the interpolation's noise can make it far too light.", "Coordinates of k are in the reciprocal axes of the conventional cell.", "The remaining notes are on the crystal's structure and ground state.", "The gap in r²SCAN is typically 20 to 30% too narrow, by our tests."], "structure": {"cell": {"a": 3.881, "b": 7.664, "c": 8.049}, "sites": [["Li", "2a", 0, 0, -0.0022], ["Li", "2a", 0, 0, 0.5], ["Nb", "4e", 0.5, 0.2438, 0.6594], ["O", "2b", 0.5, 0, 0.1682], ["O", "2b", 0.5, 0, 0.5712], ["O", "4d", 0, 0.2478, 0.6114], ["O", "4e", 0.5, 0.1931, 0.877]], "relaxed_in": "r²SCAN", "starting_structure": "a calculated one from the Alexandria database"}, "values": {"electron_mass_mₑ": 0.57, "electron_masses_by_direction_mₑ": {"along a": 0.38, "along b": 0.38, "along c": "over 50"}, "electron_density_of_states_mass_mₑ": 1.6, "effective_density_of_conduction_states_at_300_K_per_cm3": 5e+19, "conduction_bottom_at": "Γ", "distance_to_the_next_conduction_band_eV": 1.69, "hole_mass_mₑ": 1.7, "hole_masses_by_direction_mₑ": {"along a": 1.1, "along b": 1.9, "along c": 3.2}, "hole_density_of_states_mass_mₑ": 4.6, "effective_density_of_valence_states_at_300_K_per_cm3": 2.5e+20, "valence_top_at": "zone-boundary point k = (0.5, 0, 0)", "distance_to_the_next_valence_band_eV": 0.0}, "ground_state": {"method": "r²SCAN", "program": "dft", "energy_above_hull_meV_per_atom": 81, "magnetic_order": "none"}, "notes_on_the_results": {"notes": ["Electrons, whose edge lies at Γ: 0.38 mₑ along a, 0.38 along b and 53 along c, with a harmonic mean of 0.57. Their density-of-states mass, with all bands and valleys, is 1.58 mₑ. At the edge's own wavevector, the next band lies 1.89 eV higher. Among the states within 0.1 eV of the edge, that vertical distance falls to about 1.69 eV.", "The remaining notes are on the crystal's structure and ground state.", "The crystal lies 81 meV per atom above another structure of this formula, a measured one (COD 2101175) in space group R3c."]}, "run_times": {"this_property": ["r²SCAN single point with band energies, 2 runs (10 atoms, 72 k-points): 10 s (bands at 84 k-points) and 13 s (bands at 94 k-points) on 4 vCPUs (AMD EPYC).", "r²SCAN single point with band energies, 4 runs (10 atoms, 72 k-points): from 8 s (bands at 320 k-points) to 10 s (bands at 285 k-points) on 16 vCPUs (AMD EPYC), summing to 35 s.", "BoltzTraP2, band interpolation and Boltzmann transport (10 atoms, 4 bands, 672 irreducible k-points): 30 s on 4 vCPUs (AMD EPYC).", "Together these used 13 vCPU-minutes."]}}